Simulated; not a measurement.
{"material": "amorphous Sc₀.₉Ta₀.₁O₁.₆ on GaN", "family": "amorphous insulators on GaN and silicon carbide", "design": {"channel": "GaN", "host": "Sc", "guest": "Ta", "share": 0.1, "nitrogen": 0}, "what": "one periodic stack of amorphous Sc₀.₉Ta₀.₁O₁.₆ and GaN(0001), with two interfaces", "formula": "Ga120Sc38Ta4H18N120O76", "method": "Quenched from the melt with the learned potential PET-MAD, and partly relaxed in r²SCAN with the channel's inner planes held. The barriers use this stack's line-up, HSE06 edges for the channel, and dielectric-dependent PBE0 edges for the vibrating glass. The channel is two mirrored halves, whose backs are capped with hydrogen and face each other across a gap.", "check_against_measurements": {"summary": "Barriers for holes were compared with 18 photoemission values from three groups, mostly of simple oxides on GaN. A change of insulator within one group's values was 0.63 eV off, against 1.03 eV for predicting no change, but among the metal oxides alone it was hardly better than predicting no change. Barriers for electrons failed the same check (1.6 eV off, no better than no change), and oxynitrides, the interface's own dipole and the other properties are unchecked.", "properties": {"barrier for holes": {"bar": "missed, with an error in a change of 0.63 eV, where 0.5 was allowed and predicting no change gives 1.03", "least_change_taken_as_resolved": "0.65 eV"}}, "failed": {"barrier for electrons": "an error in a change of 1.63 eV, against a bar of 0.50 and 1.60 for predicting no change"}}, "known_limit": "Against 12 measured cases on GaN and SiC, ten of this method's conduction edges were within about 0.8 eV, as often high as low. MgO's was about 3 eV too low, and that of an oxide of Al and Ti 1.5 eV too high. So a change in the barrier for electrons between insulators was no better than predicting none.", "caveats": ["By our own rule, a cell is partly crystallised if its cations' strongest Bragg peak is over half a perfect crystal's. Glassy ones have 0.15 to 0.4 of it, and some lie between.", "The hybrid's gaps of these glasses can miss those of real films by about 2 eV either way. Silica's is 9.9 eV against a measured 8.9 (Afanas'ev and Stesmans, 2000), and MgO's barriers on GaN are 2.3 eV for holes and 0.1 for electrons, against a measured 1.2 and 2.8 (Supardan and colleagues, 2019)."], "quench_ps": 13.8, "partly_crystallised": false, "strongest_bragg_peak_of_the_cations": 0.447, "barriers_ev": {"electrons": 1.509, "holes": 1.088}, "r2scan_gap_at_one_k_point_ev": 2.282, "largest_force_left_ev_angstrom": 0.112, "structure_from_learned_potential": {"lattice_angstrom": [[9.567, 5.524, 0.0], [-9.567, 5.524, 0.0], [0.0, 0.0, 44.237]], "sites_fractional": [["Ga", 0.9988, 0.5037, 0.6334], ["Ga", 0.1643, 0.8376, 0.6321], ["Ga", 0.9984, 0.0048, 0.6344], ["Ga", 0.1647, 0.3363, 0.6352], ["Ga", 0.3314, 0.6693, 0.6333], ["Ga", 0.3343, 0.1709, 0.634], ["Ga", 0.5002, 0.5055, 0.6339], ["Ga", 0.6646, 0.8366, 0.6343], ["Ga", 0.4985, 0.0047, 0.6331], ["Ga", 0.6666, 0.3387, 0.6338], ["Ga", 0.8339, 0.6733, 0.634], ["Ga", 0.8337, 0.1701, 0.6352], ["N", 0.1659, 0.6701, 0.6191], ["N", 0.3334, 0.0052, 0.6188], ["N", 0.1665, 0.1706, 0.6203], ["N", 0.3319, 0.5022, 0.62], ["N", 0.4985, 0.8367, 0.6196], ["N", 0.4998, 0.3382, 0.6197], ["N", 0.6653, 0.671, 0.6195], ["N", 0.8312, 0.003, 0.62], ["N", 0.6673, 0.1712, 0.6201], ["N", 0.8327, 0.5054, 0.6196], ["N", 0.9981, 0.8385, 0.6191], ["N", 0.9991, 0.3348, 0.6198], ["Ga", 0.1665, 0.6668, 0.5752], ["Ga", 0.3336, 0.001, 0.5751], ["Ga", 0.1666, 0.1672, 0.5759], ["Ga", 0.3329, 0.4998, 0.5757], ["Ga", 0.5001, 0.8337, 0.5755], ["Ga", 0.5, 0.3339, 0.5755], ["Ga", 0.6665, 0.6672, 0.5755], ["Ga", 0.8331, 0.0005, 0.5758], ["Ga", 0.6673, 0.1674, 0.5757], ["Ga", 0.8333, 0.5008, 0.5755], ["Ga", 0.9994, 0.834, 0.5753], ["Ga", 1.0, 0.3331, 0.5758], ["N", 0.0, 0.5, 0.5611], ["N", 0.1667, 0.8333, 0.5611], ["N", 0.0, 0.0, 0.5611], ["N", 0.1667, 0.3333, 0.5611], ["N", 0.3333, 0.6667, 0.5611], ["N", 0.3333, 0.1667, 0.5611], ["N", 0.5, 0.5, 0.5611], ["N", 0.6667, 0.8333, 0.5611], ["N", 0.5, 0.0, 0.5611], ["N", 0.6667, 0.3333, 0.5611], ["N", 0.8333, 0.6667, 0.5611], ["N", 0.8333, 0.1667, 0.5611], ["Ga", 0.0, 0.5, 0.5168], ["Ga", 0.1667, 0.8333, 0.5168], ["Ga", 0.0, 0.0, 0.5168], ["Ga", 0.1667, 0.3333, 0.5168], ["Ga", 0.3333, 0.6667, 0.5168], ["Ga", 0.3333, 0.1667, 0.5168], ["Ga", 0.5, 0.5, 0.5168], ["Ga", 0.6667, 0.8333, 0.5168], ["Ga", 0.5, 0.0, 0.5168], ["Ga", 0.6667, 0.3333, 0.5168], ["Ga", 0.8333, 0.6667, 0.5168], ["Ga", 0.8333, 0.1667, 0.5168], ["N", 0.1667, 0.6667, 0.5024], ["N", 0.3333, 1.0, 0.5024], ["N", 0.1667, 0.1667, 0.5024], ["N", 0.3333, 0.5, 0.5024], ["N", 0.5, 0.8333, 0.5024], ["N", 0.5, 0.3333, 0.5024], ["N", 0.6667, 0.6667, 0.5024], ["N", 0.8333, 1.0, 0.5024], ["N", 0.6667, 0.1667, 0.5024], ["N", 0.8333, 0.5, 0.5024], ["N", 0.0, 0.8333, 0.5024], ["N", 1.0, 0.3333, 0.5024], ["Ga", 0.1667, 0.6667, 0.4581], ["Ga", 0.3333, 1.0, 0.4581], ["Ga", 0.1667, 0.1667, 0.4581], ["Ga", 0.3333, 0.5, 0.4581], ["Ga", 0.5, 0.8333, 0.4581], ["Ga", 0.5, 0.3333, 0.4581], ["Ga", 0.6667, 0.6667, 0.4581], ["Ga", 0.8333, 1.0, 0.4581], ["Ga", 0.6667, 0.1667, 0.4581], ["Ga", 0.8333, 0.5, 0.4581], ["Ga", 0.0, 0.8333, 0.4581], ["Ga", 1.0, 0.3333, 0.4581], ["N", 0.0, 0.5, 0.4437], ["N", 0.1667, 0.8333, 0.4437], ["N", 0.0, 0.0, 0.4437], ["N", 0.1667, 0.3333, 0.4437], ["N", 0.3333, 0.6667, 0.4437], ["N", 0.3333, 0.1667, 0.4437], ["N", 0.5, 0.5, 0.4437], ["N", 0.6667, 0.8333, 0.4437], ["N", 0.5, 0.0, 0.4437], ["N", 0.6667, 0.3333, 0.4437], ["N", 0.8333, 0.6667, 0.4437], ["N", 0.8333, 0.1667, 0.4437], ["Ga", 0.0, 0.5, 0.3994], ["Ga", 0.1667, 0.8333, 0.3994], ["Ga", 0.0, 0.0, 0.3994], ["Ga", 0.1667, 0.3333, 0.3994], ["Ga", 0.3333, 0.6667, 0.3994], ["Ga", 0.3333, 0.1667, 0.3994], ["Ga", 0.5, 0.5, 0.3994], ["Ga", 0.6667, 0.8333, 0.3994], ["Ga", 0.5, 0.0, 0.3994], ["Ga", 0.6667, 0.3333, 0.3994], ["Ga", 0.8333, 0.6667, 0.3994], ["Ga", 0.8333, 0.1667, 0.3994], ["N", 0.1667, 0.6667, 0.3849], ["N", 0.3333, 1.0, 0.3849], ["N", 0.1667, 0.1667, 0.3849], ["N", 0.3333, 0.5, 0.3849], ["N", 0.5, 0.8333, 0.3849], ["N", 0.5, 0.3333, 0.3849], ["N", 0.6667, 0.6667, 0.3849], ["N", 0.8333, 1.0, 0.3849], ["N", 0.6667, 0.1667, 0.3849], ["N", 0.8333, 0.5, 0.3849], ["N", 0.0, 0.8333, 0.3849], ["N", 1.0, 0.3333, 0.3849], ["H", 0.3333, 1.0, 0.3619], ["H", 0.1667, 0.1667, 0.3619], ["H", 0.3333, 0.5, 0.3619], ["H", 0.5, 0.8333, 0.3619], ["H", 0.6667, 0.6667, 0.3619], ["H", 0.6667, 0.1667, 0.3619], ["H", 0.8333, 0.5, 0.3619], ["H", 0.0, 0.8333, 0.3619], ["H", 1.0, 0.3333, 0.3619], ["Ga", 0.003, 0.5019, 0.0005], ["Ga", 0.1698, 0.8351, 0.0006], ["Ga", 0.0058, 0.0024, 0.998], ["Ga", 0.1673, 0.3354, 0.9981], ["Ga", 0.339, 0.6674, 0.9998], ["Ga", 0.3369, 0.1685, 0.0006], ["Ga", 0.5028, 0.5023, 0.9992], ["Ga", 0.672, 0.8363, 0.9991], ["Ga", 0.5025, 0.0019, 0.0017], ["Ga", 0.6718, 0.3365, 0.002], ["Ga", 0.8355, 0.6694, 0.0013], ["Ga", 0.8368, 0.1668, 0.9981], ["N", 0.1712, 0.6676, 0.0143], ["N", 0.3355, 0.0016, 0.0152], ["N", 0.1703, 0.1703, 0.0132], ["N", 0.3347, 0.4994, 0.0141], ["N", 0.5043, 0.8349, 0.0141], ["N", 0.5037, 0.3367, 0.0145], ["N", 0.6676, 0.669, 0.0146], ["N", 0.8382, 0.0017, 0.0136], ["N", 0.672, 0.1687, 0.0146], ["N", 0.8374, 0.5028, 0.0151], ["N", 0.0029, 0.8359, 0.0145], ["N", 0.0011, 0.3339, 0.014], ["Ga", 0.1675, 0.6667, 0.0586], ["Ga", 0.3335, 0.0002, 0.059], ["Ga", 0.1668, 0.1673, 0.058], ["Ga", 0.3332, 0.4995, 0.0582], ["Ga", 0.5008, 0.8331, 0.0585], ["Ga", 0.5004, 0.3342, 0.0587], ["Ga", 0.6664, 0.667, 0.0586], ["Ga", 0.8342, 0.0003, 0.0579], ["Ga", 0.6682, 0.1669, 0.0587], ["Ga", 0.8342, 0.5006, 0.0591], ["Ga", 0.0005, 0.8342, 0.0585], ["Ga", 0.0001, 0.333, 0.0582], ["N", 0.0, 0.5, 0.0732], ["N", 0.1667, 0.8333, 0.0732], ["N", 0.0, 0.0, 0.0732], ["N", 0.1667, 0.3333, 0.0732], ["N", 0.3333, 0.6667, 0.0732], ["N", 0.3333, 0.1667, 0.0732], ["N", 0.5, 0.5, 0.0732], ["N", 0.6667, 0.8333, 0.0732], ["N", 0.5, 0.0, 0.0732], ["N", 0.6667, 0.3333, 0.0732], ["N", 0.8333, 0.6667, 0.0732], ["N", 0.8333, 0.1667, 0.0732], ["Ga", 0.0, 0.5, 0.1174], ["Ga", 0.1667, 0.8333, 0.1174], ["Ga", 0.0, 0.0, 0.1174], ["Ga", 0.1667, 0.3333, 0.1174], ["Ga", 0.3333, 0.6667, 0.1174], ["Ga", 0.3333, 0.1667, 0.1174], ["Ga", 0.5, 0.5, 0.1174], ["Ga", 0.6667, 0.8333, 0.1174], ["Ga", 0.5, 0.0, 0.1174], ["Ga", 0.6667, 0.3333, 0.1174], ["Ga", 0.8333, 0.6667, 0.1174], ["Ga", 0.8333, 0.1667, 0.1174], ["N", 0.1667, 0.6667, 0.1319], ["N", 0.3333, 1.0, 0.1319], ["N", 0.1667, 0.1667, 0.1319], ["N", 0.3333, 0.5, 0.1319], ["N", 0.5, 0.8333, 0.1319], ["N", 0.5, 0.3333, 0.1319], ["N", 0.6667, 0.6667, 0.1319], ["N", 0.8333, 1.0, 0.1319], ["N", 0.6667, 0.1667, 0.1319], ["N", 0.8333, 0.5, 0.1319], ["N", 0.0, 0.8333, 0.1319], ["N", 1.0, 0.3333, 0.1319], ["Ga", 0.1667, 0.6667, 0.1761], ["Ga", 0.3333, 1.0, 0.1761], ["Ga", 0.1667, 0.1667, 0.1761], ["Ga", 0.3333, 0.5, 0.1761], ["Ga", 0.5, 0.8333, 0.1761], ["Ga", 0.5, 0.3333, 0.1761], ["Ga", 0.6667, 0.6667, 0.1761], ["Ga", 0.8333, 1.0, 0.1761], ["Ga", 0.6667, 0.1667, 0.1761], ["Ga", 0.8333, 0.5, 0.1761], ["Ga", 0.0, 0.8333, 0.1761], ["Ga", 1.0, 0.3333, 0.1761], ["N", 0.0, 0.5, 0.1906], ["N", 0.1667, 0.8333, 0.1906], ["N", 0.0, 0.0, 0.1906], ["N", 0.1667, 0.3333, 0.1906], ["N", 0.3333, 0.6667, 0.1906], ["N", 0.3333, 0.1667, 0.1906], ["N", 0.5, 0.5, 0.1906], ["N", 0.6667, 0.8333, 0.1906], ["N", 0.5, 0.0, 0.1906], ["N", 0.6667, 0.3333, 0.1906], ["N", 0.8333, 0.6667, 0.1906], ["N", 0.8333, 0.1667, 0.1906], ["Ga", 0.0, 0.5, 0.2348], ["Ga", 0.1667, 0.8333, 0.2348], ["Ga", 0.0, 0.0, 0.2348], ["Ga", 0.1667, 0.3333, 0.2348], ["Ga", 0.3333, 0.6667, 0.2348], ["Ga", 0.3333, 0.1667, 0.2348], ["Ga", 0.5, 0.5, 0.2348], ["Ga", 0.6667, 0.8333, 0.2348], ["Ga", 0.5, 0.0, 0.2348], ["Ga", 0.6667, 0.3333, 0.2348], ["Ga", 0.8333, 0.6667, 0.2348], ["Ga", 0.8333, 0.1667, 0.2348], ["N", 0.1667, 0.6667, 0.2493], ["N", 0.3333, 1.0, 0.2493], ["N", 0.1667, 0.1667, 0.2493], ["N", 0.3333, 0.5, 0.2493], ["N", 0.5, 0.8333, 0.2493], ["N", 0.5, 0.3333, 0.2493], ["N", 0.6667, 0.6667, 0.2493], ["N", 0.8333, 1.0, 0.2493], ["N", 0.6667, 0.1667, 0.2493], ["N", 0.8333, 0.5, 0.2493], ["N", 0.0, 0.8333, 0.2493], ["N", 1.0, 0.3333, 0.2493], ["H", 0.3333, 1.0, 0.2724], ["H", 0.1667, 0.1667, 0.2724], ["H", 0.3333, 0.5, 0.2724], ["H", 0.5, 0.8333, 0.2724], ["H", 0.6667, 0.6667, 0.2724], ["H", 0.6667, 0.1667, 0.2724], ["H", 0.8333, 0.5, 0.2724], ["H", 0.0, 0.8333, 0.2724], ["H", 1.0, 0.3333, 0.2724], ["O", 0.6744, 0.6862, 0.7266], ["O", 0.549, 0.0775, 0.9053], ["Sc", 0.6538, 0.0088, 0.7022], ["O", 0.2571, 0.0153, 0.902], ["Sc", 0.0818, 0.8963, 0.9283], ["O", 0.3373, 0.5101, 0.7257], ["O", 0.3099, 0.381, 0.8925], ["Sc", 0.3574, 0.2583, 0.8162], ["O", 0.6666, 0.349, 0.6759], ["O", 0.8229, 0.499, 0.7287], ["Sc", 0.845, 0.5221, 0.9332], ["O", 0.0034, 0.901, 0.7312], ["O", 0.0186, 0.003, 0.9564], ["O", 0.1531, 0.6717, 0.7293], ["Sc", 0.1196, 0.3239, 0.8663], ["O", 0.5582, 0.5501, 0.7794], ["O", 0.9732, 0.1937, 0.8291], ["Ta", 0.9847, 0.6135, 0.7595], ["O", 0.4405, 0.7005, 0.8507], ["Sc", 0.3375, 0.3452, 0.7015], ["Sc", 0.3602, 0.4967, 0.7715], ["O", 0.5804, 0.9959, 0.8502], ["O", 0.7327, 0.2729, 0.8461], ["Ta", 0.5205, 0.1843, 0.9386], ["Sc", 0.895, 0.3199, 0.8168], ["O", 0.6584, 0.855, 0.7926], ["Sc", 0.2113, 0.904, 0.8188], ["O", 0.5023, 0.5164, 0.9575], ["O", 0.3424, 0.1809, 0.6762], ["Sc", 0.9957, 0.1805, 0.711], ["O", 0.2165, 0.7611, 0.8492], ["O", 0.6803, 0.8433, 0.9563], ["O", 0.8888, 0.8531, 0.9088], ["O", 0.3092, 0.642, 0.7842], ["Sc", 0.7313, 0.7393, 0.7731], ["O", 0.9996, 0.506, 0.9579], ["O", 0.1698, 0.8284, 0.9592], ["Sc", 0.4985, 0.6817, 0.7036], ["O", 0.3485, 0.8037, 0.9079], ["O", 0.9993, 0.181, 0.7579], ["Sc", 0.8397, 0.8495, 0.7028], ["O", 0.8357, 0.9283, 0.8512], ["O", 0.9664, 0.4702, 0.7822], ["O", 0.174, 0.1739, 0.8536], ["Sc", 0.3364, 0.4961, 0.9327], ["O", 0.6508, 0.6647, 0.8499], ["Sc", 0.1876, 0.6794, 0.9352], ["O", 0.1713, 0.8556, 0.6732], ["O", 0.1286, 0.771, 0.7814], ["Sc", 0.6816, 0.5223, 0.6994], ["O", 0.3252, 0.9929, 0.724], ["Sc", 0.8483, 0.7446, 0.8694], ["Sc", 0.2634, 0.6184, 0.8279], ["Sc", 0.6338, 0.85, 0.8381], ["O", 0.1649, 0.3569, 0.9564], ["O", 0.522, 0.2916, 0.9053], ["O", 0.1711, 0.3453, 0.6776], ["Sc", 0.8645, 0.0107, 0.9294], ["O", 0.857, 0.1656, 0.9564], ["O", 0.8171, 0.6534, 0.96], ["Sc", 0.6953, 0.4109, 0.8721], ["O", 0.8269, 0.3683, 0.9031], ["O", 0.8307, 0.627, 0.7768], ["O", 0.9948, 0.0094, 0.6764], ["Sc", 0.7349, 0.1394, 0.8829], ["O", 0.0701, 0.4634, 0.8436], ["O", 0.4909, 0.0054, 0.6753], ["O", 0.4702, 0.833, 0.7254], ["O", 0.2827, 0.2998, 0.7787], ["Sc", 0.673, 0.6696, 0.9337], ["O", 0.5174, 0.3562, 0.726], ["Sc", 0.1581, 0.9977, 0.7008], ["O", 0.3086, 0.4531, 0.8343], ["Sc", 0.5283, 0.8771, 0.9306], ["O", 0.6556, 0.8397, 0.6766], ["O", 0.6759, 0.3318, 0.9589], ["O", 0.821, 0.6864, 0.6753], ["Ta", 0.4653, 0.543, 0.8649], ["O", 0.3974, 0.947, 0.796], ["Sc", 0.4935, 0.1717, 0.7055], ["O", 0.6611, 0.1748, 0.7224], ["Sc", 0.3153, 0.8385, 0.6969], ["O", 0.1849, 0.062, 0.8035], ["Sc", 0.0427, 0.594, 0.8726], ["O", 0.3667, 0.1678, 0.9591], ["O", 0.9971, 0.493, 0.6744], ["Sc", 0.5623, 0.1197, 0.8164], ["O", 0.7269, 0.5677, 0.9026], ["Sc", 0.3364, 0.2032, 0.8822], ["O", 0.3503, 0.6725, 0.9574], ["O", 0.9269, 0.96, 0.7906], ["Sc", 0.3813, 0.9433, 0.8771], ["Sc", 0.3275, 0.8131, 0.7631], ["O", 0.3287, 0.6716, 0.6758], ["O", 0.8709, 0.5756, 0.8546], ["Sc", 0.1147, 0.097, 0.7636], ["Sc", 0.8318, 0.3441, 0.7014], ["O", 0.9957, 0.3555, 0.722], ["O", 0.0271, 0.6894, 0.9103], ["O", 0.9556, 0.1989, 0.8971], ["O", 0.7978, 0.9919, 0.727], ["Ta", 0.008, 0.0279, 0.8308], ["O", 0.5158, 0.018, 0.9598], ["O", 0.696, 0.9589, 0.9032], ["O", 0.3796, 0.0916, 0.8454], ["O", 0.0337, 0.8755, 0.8446], ["O", 0.5034, 0.5148, 0.6766], ["Sc", 0.6321, 0.425, 0.7666], ["Sc", 0.9931, 0.3403, 0.9319], ["O", 0.1815, 0.1764, 0.7211], ["O", 0.7397, 0.1663, 0.7919], ["O", 0.4951, 0.3835, 0.8528], ["O", 0.5054, 0.6363, 0.9047], ["Sc", 0.153, 0.5095, 0.7016], ["Sc", 0.8094, 0.0514, 0.773], ["O", 0.828, 0.1674, 0.6775], ["O", 0.1457, 0.505, 0.9053], ["O", 0.5336, 0.2751, 0.7954]]}, "structure_after_r2scan": {"lattice_angstrom": [[9.567, 5.524, 0.0], [-9.567, 5.524, 0.0], [0.0, 0.0, 44.237]], "sites_fractional": [["Ga", 0.9977, 0.5008, 0.6338], ["Ga", 0.163, 0.8348, 0.6323], ["Ga", 0.9969, 0.0023, 0.6345], ["Ga", 0.1636, 0.3338, 0.6353], ["Ga", 0.3303, 0.6668, 0.6337], ["Ga", 0.3329, 0.1685, 0.6339], ["Ga", 0.4992, 0.503, 0.6342], ["Ga", 0.6631, 0.8337, 0.6344], ["Ga", 0.4968, 0.0017, 0.6333], ["Ga", 0.6654, 0.3362, 0.6338], ["Ga", 0.8326, 0.6705, 0.6342], ["Ga", 0.8322, 0.1674, 0.6353], ["N", 0.1648, 0.6676, 0.6194], ["N", 0.332, 0.0027, 0.6189], ["N", 0.1652, 0.1683, 0.6203], ["N", 0.331, 0.5002, 0.6202], ["N", 0.4971, 0.8343, 0.6198], ["N", 0.4988, 0.3362, 0.6198], ["N", 0.6643, 0.6687, 0.6196], ["N", 0.8298, 0.0005, 0.6201], ["N", 0.6658, 0.1686, 0.6202], ["N", 0.8319, 0.5031, 0.6197], ["N", 0.997, 0.8363, 0.6193], ["N", 0.998, 0.3324, 0.6199], ["Ga", 0.1665, 0.6665, 0.5754], ["Ga", 0.3335, 0.0007, 0.5752], ["Ga", 0.1664, 0.167, 0.576], ["Ga", 0.3329, 0.4997, 0.5759], ["Ga", 0.4998, 0.8334, 0.5756], ["Ga", 0.4999, 0.3338, 0.5756], ["Ga", 0.6664, 0.667, 0.5757], ["Ga", 0.8329, 0.0002, 0.5759], ["Ga", 0.6671, 0.1671, 0.5759], ["Ga", 0.8333, 0.5007, 0.5757], ["Ga", 0.9992, 0.8338, 0.5754], ["Ga", 0.9998, 0.3328, 0.5759], ["N", 0.0, 0.5, 0.5611], ["N", 0.1667, 0.8333, 0.5611], ["N", 0.0, 0.0, 0.5611], ["N", 0.1667, 0.3333, 0.5611], ["N", 0.3333, 0.6667, 0.5611], ["N", 0.3333, 0.1667, 0.5611], ["N", 0.5, 0.5, 0.5611], ["N", 0.6667, 0.8333, 0.5611], ["N", 0.5, 0.0, 0.5611], ["N", 0.6667, 0.3333, 0.5611], ["N", 0.8333, 0.6667, 0.5611], ["N", 0.8333, 0.1667, 0.5611], ["Ga", 0.0, 0.5, 0.5168], ["Ga", 0.1667, 0.8333, 0.5168], ["Ga", 0.0, 0.0, 0.5168], ["Ga", 0.1667, 0.3333, 0.5168], ["Ga", 0.3333, 0.6667, 0.5168], ["Ga", 0.3333, 0.1667, 0.5168], ["Ga", 0.5, 0.5, 0.5168], ["Ga", 0.6667, 0.8333, 0.5168], ["Ga", 0.5, 0.0, 0.5168], ["Ga", 0.6667, 0.3333, 0.5168], ["Ga", 0.8333, 0.6667, 0.5168], ["Ga", 0.8333, 0.1667, 0.5168], ["N", 0.1667, 0.6667, 0.5024], ["N", 0.3333, 1.0, 0.5024], ["N", 0.1667, 0.1667, 0.5024], ["N", 0.3333, 0.5, 0.5024], ["N", 0.5, 0.8333, 0.5024], ["N", 0.5, 0.3333, 0.5024], ["N", 0.6667, 0.6667, 0.5024], ["N", 0.8333, 1.0, 0.5024], ["N", 0.6667, 0.1667, 0.5024], ["N", 0.8333, 0.5, 0.5024], ["N", 0.0, 0.8333, 0.5024], ["N", 1.0, 0.3333, 0.5024], ["Ga", 0.1667, 0.6667, 0.4581], ["Ga", 0.3333, 1.0, 0.4581], ["Ga", 0.1667, 0.1667, 0.4581], ["Ga", 0.3333, 0.5, 0.4581], ["Ga", 0.5, 0.8333, 0.4581], ["Ga", 0.5, 0.3333, 0.4581], ["Ga", 0.6667, 0.6667, 0.4581], ["Ga", 0.8333, 1.0, 0.4581], ["Ga", 0.6667, 0.1667, 0.4581], ["Ga", 0.8333, 0.5, 0.4581], ["Ga", 0.0, 0.8333, 0.4581], ["Ga", 1.0, 0.3333, 0.4581], ["N", 0.0, 0.5, 0.4437], ["N", 0.1667, 0.8333, 0.4437], ["N", 0.0, 0.0, 0.4437], ["N", 0.1667, 0.3333, 0.4437], ["N", 0.3333, 0.6667, 0.4437], ["N", 0.3333, 0.1667, 0.4437], ["N", 0.5, 0.5, 0.4437], ["N", 0.6667, 0.8333, 0.4437], ["N", 0.5, 0.0, 0.4437], ["N", 0.6667, 0.3333, 0.4437], ["N", 0.8333, 0.6667, 0.4437], ["N", 0.8333, 0.1667, 0.4437], ["Ga", 0.0, 0.5, 0.3994], ["Ga", 0.1667, 0.8333, 0.3994], ["Ga", 0.0, 0.0, 0.3994], ["Ga", 0.1667, 0.3333, 0.3994], ["Ga", 0.3333, 0.6667, 0.3994], ["Ga", 0.3333, 0.1667, 0.3994], ["Ga", 0.5, 0.5, 0.3994], ["Ga", 0.6667, 0.8333, 0.3994], ["Ga", 0.5, 0.0, 0.3994], ["Ga", 0.6667, 0.3333, 0.3994], ["Ga", 0.8333, 0.6667, 0.3994], ["Ga", 0.8333, 0.1667, 0.3994], ["N", 0.1667, 0.6667, 0.3849], ["N", 0.3333, 1.0, 0.3849], ["N", 0.1667, 0.1667, 0.3849], ["N", 0.3333, 0.5, 0.3849], ["N", 0.5, 0.8333, 0.3849], ["N", 0.5, 0.3333, 0.3849], ["N", 0.6667, 0.6667, 0.3849], ["N", 0.8333, 1.0, 0.3849], ["N", 0.6667, 0.1667, 0.3849], ["N", 0.8333, 0.5, 0.3849], ["N", 0.0, 0.8333, 0.3849], ["N", 1.0, 0.3333, 0.3849], ["H", 0.3333, 1.0, 0.3619], ["H", 0.1667, 0.1667, 0.3619], ["H", 0.3333, 0.5, 0.3619], ["H", 0.5, 0.8333, 0.3619], ["H", 0.6667, 0.6667, 0.3619], ["H", 0.6667, 0.1667, 0.3619], ["H", 0.8333, 0.5, 0.3619], ["H", 0.0, 0.8333, 0.3619], ["H", 1.0, 0.3333, 0.3619], ["Ga", 0.0017, 0.4982, 0.0007], ["Ga", 0.1686, 0.8317, 0.0008], ["Ga", 0.0051, 0.999, 0.9982], ["Ga", 0.1664, 0.3324, 0.9986], ["Ga", 0.3379, 0.6643, 0.0001], ["Ga", 0.3365, 0.1658, 0.0006], ["Ga", 0.5014, 0.4993, 0.9995], ["Ga", 0.671, 0.8329, 0.9993], ["Ga", 0.5013, 0.9985, 0.0021], ["Ga", 0.67, 0.3322, 0.0014], ["Ga", 0.834, 0.666, 0.0013], ["Ga", 0.8359, 0.1632, 0.9983], ["N", 0.1701, 0.6644, 0.0145], ["N", 0.3344, 0.9987, 0.0153], ["N", 0.1698, 0.1672, 0.0133], ["N", 0.3339, 0.4967, 0.0144], ["N", 0.5036, 0.832, 0.0144], ["N", 0.5034, 0.3338, 0.0144], ["N", 0.6667, 0.666, 0.0148], ["N", 0.8378, 0.9986, 0.0138], ["N", 0.671, 0.1657, 0.0146], ["N", 0.8354, 0.4988, 0.0149], ["N", 0.0019, 0.8326, 0.0146], ["N", 0.0, 0.3307, 0.0142], ["Ga", 0.1673, 0.6663, 0.0586], ["Ga", 0.3332, 0.9998, 0.0591], ["Ga", 0.1667, 0.1669, 0.058], ["Ga", 0.3331, 0.4992, 0.0583], ["Ga", 0.5006, 0.8327, 0.0586], ["Ga", 0.5004, 0.3339, 0.0586], ["Ga", 0.6663, 0.6668, 0.0586], ["Ga", 0.8341, 0.9999, 0.0579], ["Ga", 0.6682, 0.1668, 0.0587], ["Ga", 0.8338, 0.5, 0.0589], ["Ga", 0.0002, 0.8338, 0.0585], ["Ga", 0.9999, 0.3326, 0.0582], ["N", 0.0, 0.5, 0.0732], ["N", 0.1667, 0.8333, 0.0732], ["N", 0.0, 0.0, 0.0732], ["N", 0.1667, 0.3333, 0.0732], ["N", 0.3333, 0.6667, 0.0732], ["N", 0.3333, 0.1667, 0.0732], ["N", 0.5, 0.5, 0.0732], ["N", 0.6667, 0.8333, 0.0732], ["N", 0.5, 0.0, 0.0732], ["N", 0.6667, 0.3333, 0.0732], ["N", 0.8333, 0.6667, 0.0732], ["N", 0.8333, 0.1667, 0.0732], ["Ga", 0.0, 0.5, 0.1174], ["Ga", 0.1667, 0.8333, 0.1174], ["Ga", 0.0, 0.0, 0.1174], ["Ga", 0.1667, 0.3333, 0.1174], ["Ga", 0.3333, 0.6667, 0.1174], ["Ga", 0.3333, 0.1667, 0.1174], ["Ga", 0.5, 0.5, 0.1174], ["Ga", 0.6667, 0.8333, 0.1174], ["Ga", 0.5, 0.0, 0.1174], ["Ga", 0.6667, 0.3333, 0.1174], ["Ga", 0.8333, 0.6667, 0.1174], ["Ga", 0.8333, 0.1667, 0.1174], ["N", 0.1667, 0.6667, 0.1319], ["N", 0.3333, 1.0, 0.1319], ["N", 0.1667, 0.1667, 0.1319], ["N", 0.3333, 0.5, 0.1319], ["N", 0.5, 0.8333, 0.1319], ["N", 0.5, 0.3333, 0.1319], ["N", 0.6667, 0.6667, 0.1319], ["N", 0.8333, 1.0, 0.1319], ["N", 0.6667, 0.1667, 0.1319], ["N", 0.8333, 0.5, 0.1319], ["N", 0.0, 0.8333, 0.1319], ["N", 1.0, 0.3333, 0.1319], ["Ga", 0.1667, 0.6667, 0.1761], ["Ga", 0.3333, 1.0, 0.1761], ["Ga", 0.1667, 0.1667, 0.1761], ["Ga", 0.3333, 0.5, 0.1761], ["Ga", 0.5, 0.8333, 0.1761], ["Ga", 0.5, 0.3333, 0.1761], ["Ga", 0.6667, 0.6667, 0.1761], ["Ga", 0.8333, 1.0, 0.1761], ["Ga", 0.6667, 0.1667, 0.1761], ["Ga", 0.8333, 0.5, 0.1761], ["Ga", 0.0, 0.8333, 0.1761], ["Ga", 1.0, 0.3333, 0.1761], ["N", 0.0, 0.5, 0.1906], ["N", 0.1667, 0.8333, 0.1906], ["N", 0.0, 0.0, 0.1906], ["N", 0.1667, 0.3333, 0.1906], ["N", 0.3333, 0.6667, 0.1906], ["N", 0.3333, 0.1667, 0.1906], ["N", 0.5, 0.5, 0.1906], ["N", 0.6667, 0.8333, 0.1906], ["N", 0.5, 0.0, 0.1906], ["N", 0.6667, 0.3333, 0.1906], ["N", 0.8333, 0.6667, 0.1906], ["N", 0.8333, 0.1667, 0.1906], ["Ga", 0.0, 0.5, 0.2348], ["Ga", 0.1667, 0.8333, 0.2348], ["Ga", 0.0, 0.0, 0.2348], ["Ga", 0.1667, 0.3333, 0.2348], ["Ga", 0.3333, 0.6667, 0.2348], ["Ga", 0.3333, 0.1667, 0.2348], ["Ga", 0.5, 0.5, 0.2348], ["Ga", 0.6667, 0.8333, 0.2348], ["Ga", 0.5, 0.0, 0.2348], ["Ga", 0.6667, 0.3333, 0.2348], ["Ga", 0.8333, 0.6667, 0.2348], ["Ga", 0.8333, 0.1667, 0.2348], ["N", 0.1667, 0.6667, 0.2493], ["N", 0.3333, 1.0, 0.2493], ["N", 0.1667, 0.1667, 0.2493], ["N", 0.3333, 0.5, 0.2493], ["N", 0.5, 0.8333, 0.2493], ["N", 0.5, 0.3333, 0.2493], ["N", 0.6667, 0.6667, 0.2493], ["N", 0.8333, 1.0, 0.2493], ["N", 0.6667, 0.1667, 0.2493], ["N", 0.8333, 0.5, 0.2493], ["N", 0.0, 0.8333, 0.2493], ["N", 1.0, 0.3333, 0.2493], ["H", 0.3333, 1.0, 0.2724], ["H", 0.1667, 0.1667, 0.2724], ["H", 0.3333, 0.5, 0.2724], ["H", 0.5, 0.8333, 0.2724], ["H", 0.6667, 0.6667, 0.2724], ["H", 0.6667, 0.1667, 0.2724], ["H", 0.8333, 0.5, 0.2724], ["H", 0.0, 0.8333, 0.2724], ["H", 1.0, 0.3333, 0.2724], ["O", 0.6717, 0.6782, 0.7268], ["O", 0.55, 0.0627, 0.9056], ["Sc", 0.6491, 0.0012, 0.7021], ["O", 0.2644, 0.0076, 0.9037], ["Sc", 0.0794, 0.8864, 0.9283], ["O", 0.3349, 0.5016, 0.726], ["O", 0.304, 0.3649, 0.8933], ["Sc", 0.353, 0.2381, 0.8161], ["O", 0.664, 0.3428, 0.676], ["O", 0.8167, 0.4868, 0.7291], ["Sc", 0.8422, 0.5156, 0.9334], ["O", 0.0007, 0.8967, 0.7311], ["O", 0.0161, 0.9933, 0.9567], ["O", 0.1509, 0.6613, 0.73], ["Sc", 0.1132, 0.3054, 0.8663], ["O", 0.553, 0.5331, 0.7794], ["O", 0.9651, 0.176, 0.8309], ["Ta", 0.9796, 0.5969, 0.76], ["O", 0.4323, 0.6832, 0.8509], ["Sc", 0.3342, 0.3377, 0.7015], ["Sc", 0.3542, 0.48, 0.7715], ["O", 0.5744, 0.9764, 0.8502], ["O", 0.726, 0.2546, 0.8469], ["Ta", 0.5146, 0.1703, 0.9383], ["Sc", 0.8886, 0.3023, 0.8174], ["O", 0.6504, 0.8364, 0.7919], ["Sc", 0.2026, 0.8847, 0.8196], ["O", 0.4986, 0.5104, 0.9579], ["O", 0.3383, 0.1751, 0.6761], ["Sc", 0.9912, 0.1715, 0.7116], ["O", 0.2091, 0.7445, 0.8503], ["O", 0.6776, 0.8353, 0.9568], ["O", 0.8851, 0.8416, 0.9094], ["O", 0.3035, 0.6237, 0.7854], ["Sc", 0.725, 0.7219, 0.773], ["O", 0.9959, 0.4976, 0.9584], ["O", 0.1654, 0.8193, 0.9597], ["Sc", 0.495, 0.6742, 0.7039], ["O", 0.3463, 0.792, 0.9084], ["O", 0.992, 0.1669, 0.7586], ["Sc", 0.8366, 0.8425, 0.7027], ["O", 0.8269, 0.91, 0.8508], ["O", 0.9598, 0.4534, 0.7829], ["O", 0.1666, 0.1549, 0.8545], ["Sc", 0.3309, 0.4858, 0.9327], ["O", 0.6425, 0.6465, 0.85], ["Sc", 0.1851, 0.671, 0.9354], ["O", 0.1678, 0.8487, 0.6734], ["O", 0.122, 0.7511, 0.7827], ["Sc", 0.6783, 0.5147, 0.6997], ["O", 0.3207, 0.9886, 0.7236], ["Sc", 0.842, 0.7311, 0.8698], ["Sc", 0.2519, 0.601, 0.829], ["Sc", 0.6251, 0.8288, 0.8372], ["O", 0.1615, 0.3494, 0.9571], ["O", 0.5231, 0.2765, 0.9042], ["O", 0.1687, 0.3396, 0.6776], ["Sc", 0.8625, 0.0009, 0.9296], ["O", 0.854, 0.1574, 0.9568], ["O", 0.8119, 0.6456, 0.9603], ["Sc", 0.6919, 0.3985, 0.8716], ["O", 0.844, 0.3798, 0.9017], ["O", 0.8267, 0.6119, 0.7773], ["O", 0.9913, 0.004, 0.6765], ["Sc", 0.7285, 0.114, 0.8814], ["O", 0.0594, 0.4438, 0.8448], ["O", 0.4866, 0.9985, 0.6756], ["O", 0.466, 0.8249, 0.726], ["O", 0.2771, 0.2837, 0.7796], ["Sc", 0.6684, 0.6606, 0.9335], ["O", 0.513, 0.3476, 0.726], ["Sc", 0.1559, 0.9936, 0.7005], ["O", 0.2961, 0.4352, 0.8359], ["Sc", 0.5256, 0.8682, 0.931], ["O", 0.6522, 0.8328, 0.6768], ["O", 0.6708, 0.3194, 0.9582], ["O", 0.8175, 0.6792, 0.6755], ["Ta", 0.4566, 0.5262, 0.8651], ["O", 0.3897, 0.9278, 0.7968], ["Sc", 0.4902, 0.1644, 0.7052], ["O", 0.657, 0.1672, 0.7225], ["Sc", 0.3099, 0.8313, 0.6978], ["O", 0.1765, 0.0441, 0.8039], ["Sc", 0.0259, 0.5678, 0.8744], ["O", 0.3658, 0.1621, 0.9593], ["O", 0.9942, 0.4861, 0.6747], ["Sc", 0.5555, 0.1014, 0.8164], ["O", 0.7218, 0.5558, 0.9029], ["Sc", 0.3334, 0.1902, 0.8822], ["O", 0.3476, 0.666, 0.958], ["O", 0.9198, 0.9445, 0.7908], ["Sc", 0.3776, 0.9281, 0.877], ["Sc", 0.3222, 0.7922, 0.7641], ["O", 0.3263, 0.666, 0.6763], ["O", 0.8636, 0.5634, 0.8544], ["Sc", 0.1086, 0.0828, 0.7638], ["Sc", 0.8286, 0.336, 0.7014], ["O", 0.9927, 0.3477, 0.7224], ["O", 0.0242, 0.6813, 0.9108], ["O", 0.9484, 0.1848, 0.8979], ["O", 0.7932, 0.9837, 0.7266], ["Ta", 0.0013, 0.0113, 0.8309], ["O", 0.5111, 0.0082, 0.9604], ["O", 0.692, 0.9404, 0.9034], ["O", 0.3741, 0.0753, 0.8454], ["O", 0.0292, 0.8625, 0.8461], ["O", 0.5009, 0.5086, 0.6769], ["Sc", 0.6278, 0.4089, 0.7665], ["Sc", 0.9898, 0.3321, 0.932], ["O", 0.178, 0.1709, 0.7216], ["O", 0.7335, 0.1473, 0.7929], ["O", 0.4861, 0.3667, 0.8528], ["O", 0.4993, 0.6209, 0.9046], ["Sc", 0.1503, 0.5011, 0.7016], ["Sc", 0.8009, 0.0333, 0.7726], ["O", 0.8238, 0.1608, 0.6775], ["O", 0.1462, 0.4956, 0.9068], ["O", 0.5295, 0.2583, 0.7955]]}, "definitions": "The barrier for holes is the channel's valence edge less the insulator's, and that for electrons is the insulator's conduction edge less the channel's. By our own rule, the glass's valence edge passes over one filled level for every 20 anions, which in oxides usually puts it 0.2 to 0.7 eV under the highest, and with nitrogen can put it further. Its conduction edge passes over up to as many empty levels that are spread over fewer than ten atoms.", "run_times": ["r²SCAN and HSE06 on the channel's crystal (4 atoms): 11 s on 16 vCPUs (Intel Xeon).", "melt, quench and vibrations of the glass with PET-MAD, 6 runs (104 atoms): 927 to 2,133 s each on 4 vCPUs (AMD EPYC, Intel Xeon).", "r²SCAN relaxation of the glass in the DFT code, 6 runs (104 atoms): 109 to 692 s each on 16 vCPUs (AMD EPYC, Intel Xeon).", "levels of the glass in the DFT code, once with HSE06 and twice with dielectric-dependent PBE0, 6 runs (104 atoms): 247 to 506 s each on 16 vCPUs (AMD EPYC, Intel Xeon).", "melt and quench of the insulator on the channel with PET-MAD, 10 runs (286 atoms): 874 to 1,644 s each on 16 vCPUs (AMD EPYC, Intel Xeon).", "r²SCAN relaxation of the stack in the DFT code, 10 runs (376 atoms): 306 to 692 s each on 16 vCPUs (AMD EPYC, Intel Xeon)."]}